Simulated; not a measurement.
{"formula": "Mg3Ga2Se6", "space_group": "R3", "property": "refractive index and optical absorption", "method": {"name": "r²SCAN+rVV10 by independent particles, moved to HSE06's gap, without excitons, local fields, phonons or spin–orbit coupling", "program": "dft", "known_error": "In our tests on 54 crystals with direct gaps over 1.2 eV, it missed the refractive index measured below the gap by 3% on average, while Abbe numbers were about a quarter too high, and absorption near the edge was often only half the measured."}, "notes": ["The onsets share the error of HSE06's gap. In our tests on 150 semiconductors to which it gave 1 to 4 eV, HSE06 missed the measured gap by 0.3 eV on average, and was up to about 1 eV too narrow in ionic ones.", "The remaining notes are on the crystal's structure and ground state.", "The gap in r²SCAN+rVV10 is typically 20 to 30% too narrow, by our tests."], "values": {"refractive_index_at_long_wavelengths": 2.3, "electronic_permittivity": 5.3, "refractive_index_at_589_nm": 2.45, "refractive_index_at_589_nm_by_polarisation": {"across c": 2.46, "along c": 2.43}, "birefringence_at_long_wavelengths": 0.014, "birefringence_at_589_nm": 0.022, "abbe_number": null, "onset_of_direct_absorption_at_1_per_μm_eV": 2.66, "onset_above_band_gap_eV": 0.28, "onset_of_direct_absorption_at_10_per_μm_eV": 3.63, "direct_absorption_at_589_nm_per_μm": 0, "efficiency_of_an_ideal_solar_cell_0.5_μm_thick_by_direct_absorption_percent": 10.7}, "structure": {"cell": {"a": 7.1, "c": 19.692}, "sites": [["Mg", "9b", 0.0051, 0.3132, 0], ["Ga", "3a", 0, 0, 0.1685], ["Ga", "3a", 0, 0, 0.5043], ["Se", "3a", 0, 0, 0.2913], ["Se", "3a", 0, 0, 0.628], ["Se", "3a", 0, 0, 0.9449], ["Se", "9b", 0.0167, 0.3346, 0.1316]], "relaxed_in": "r²SCAN+rVV10", "starting_structure": "a calculated one, made by putting other elements into a structure from the Materials Project or the Crystallography Open Database and relaxing it with the learned potential PET-OMat"}, "ground_state": {"method": "r²SCAN+rVV10", "program": "dft", "energy_above_hull_meV_per_atom": 55, "magnetic_order": "none"}, "notes_on_the_results": {"notes": ["Every transition is moved up by 0.54 eV, which makes the least direct gap 2.39 eV, as in HSE06. That is also its band gap, to within 0.02 eV.", "The transition across r²SCAN+rVV10's least direct gap, at Γ, is allowed: its Kane energy 2|p|²/m is 1.17 eV, as a mean over polarisations (0.00 across c and 3.5 along c).", "Some polarisation reaches 1 per μm at 2.42 eV, and at 2.72 eV all of them do, a spread of 0.30 eV. By axis, it is first reached at 2.72 eV across c and 2.42 eV along c.", "Up to 9 eV, the mean ε₂, smoothed, has peaks of 5.7 at 4.9 eV and 9.0 at 6.7 eV.", "The mean index rises by 0.1450 from 656 to 486 nm, for an Abbe number of 10.0, which doesn't count, since the crystal absorbs at or near those wavelengths.", "Sunlight (AM1.5G) offers 7.8 mA/cm² above the band gap of 2.38 eV, of which a film 500 nm thick on a mirror, with no reflection at its front, absorbs 5.6. With only the radiative loss of a perfect absorber with that gap, a film's efficiency would be 10.7%."]}, "run_times": {"this_property": ["HSE06 single point with band energies (11 atoms, 50 k-points, bands at 3 k-points): 45 s on 16 vCPUs (AMD EPYC).", "r²SCAN+rVV10 single point with independent-particle optics, 2 runs (11 atoms, 4×4×4 k-mesh): 50 s (1 k-point for the optics, 20 empty bands) and 17 min (53 empty bands) on 4 vCPUs (AMD EPYC).", "Together these used 85 vCPU-minutes."]}}